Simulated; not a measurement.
{"formula": "MnFeF4", "space_group": "Pnc2", "property": "altermagnetism and spin splitting", "method": {"name": "r²SCAN+U (U = 1.7 eV on Mn and 2.5 eV on Fe)", "program": "dft", "known_error": "Its classing of a given order agreed with a second analysis for all 137 antiferromagnets in our tests, and r²SCAN overstated the largest splitting by 40% in the one metal that we set against photoemission (Yang et al., arXiv:2405.12575)."}, "notes": ["The remaining notes are on the crystal's structure and ground state.", "In our tests on five chlorides and bromides, the gap in r²SCAN with a U was up to 1.5 eV too narrow. We have tested no fluoride, whose gap may be several eV too narrow.", "r²SCAN+U can choose the wrong magnetic order, or give one to a crystal that really has none."], "values": {"is_altermagnet": true, "largest_spin_moment_within_a_sphere_μB": 4.22, "wave_type": "d", "mean_splitting_in_the_top_1_eV_of_filled_states_eV": 0.023, "mean_splitting_in_the_bottom_1_eV_of_empty_states_eV": 0.008, "largest_splitting_in_those_filled_states_eV": 0.061, "is_clearly_below_other_sorts_of_order": true, "best_other_order_less_best_altermagnet_meV_per_magnetic_atom": 5.0}, "structure": {"cell": {"a": 5.415, "b": 4.881, "c": 5.722}, "sites": [["Mn", "2a", 0, 0, 0], ["Fe", "2b", 0.5, 0, 0.3231], ["F", "4c", 0.1707, 0.222, 0.2804], ["F", "4c", 0.3352, 0.7326, 0.5532]], "relaxed_in": "r²SCAN+U (U = 1.7 eV on Mn and 2.5 eV on Fe)", "starting_structure": "a calculated one from the Alexandria database"}, "ground_state": {"method": "r²SCAN+U", "program": "dft", "energy_above_hull_meV_per_atom": 16, "magnetic_order": "antiferromagnetic"}, "notes_on_the_results": {"notes": ["In the calculated order, spins are parallel out to 3.28 Å, and opposed in all of the Fe–Fe pairs at 3.76 Å and in all of the Mn–Mn pairs at 3.76 Å. The real crystal's pattern can be another.", "It is an altermagnet, of d-wave type. No translation or inversion takes one spin's atoms to the other's, but a glide reflection does. So the two spins' bands are split, with a sign that changes across two surfaces through Γ. Of the orders that were searched, the best that isn't an altermagnet lies 5 meV per Mn or Fe atom higher. That compares the best order of each sort on the structure and k-points of the search's rougher runs, and so leaves out what each gains by relaxing. An order that alternates from cell to cell is no altermagnet. For each of the 7 distinct ways to double the cell, the one that is most like this order was also run, with no atom moved from this order's own relaxed structure. The lowest of those, which alternates across the (100) planes, lies 5 meV per Mn or Fe atom higher. The energy that is given for the best other order counts the lowest of the doubled cells too.", "The splittings leave out spin–orbit coupling, and are between each band and the same band of the other spin at its k-point. A mean splitting is over a mesh of 1,009 k-points that is skewed to keep off the planes where symmetry allows no splitting. The largest splitting found in the top 1 eV of the filled states is 0.061 eV, between −0.08 and −0.02 eV from the valence top, at a point near k = (0.25, 0.29, 0). Bands are paired in order of energy, which understates a splitting where they cross. Here k is in the reciprocal axes of the conventional cell.", "The remaining notes are on the crystal's structure and ground state.", "Another structure of this formula, one built by analogy with a form of MgMnF₄, in space group P2_1/c, lies 15 meV per atom below the crystal."]}, "run_times": {"this_property": ["r²SCAN+U single point with band energies (12 atoms, 250 k-points, bands at 504 k-points, spin-polarised): 59 s on 16 vCPUs (AMD EPYC).", "r²SCAN+U single point (12 atoms, 128 k-points, spin-polarised): 33 s on 4 vCPUs (AMD EPYC).", "r²SCAN+U single point, 7 runs (24 atoms, spin-polarised): from 20 s to 37 s (both of those: 64 k-points) on 16 vCPUs (AMD EPYC), summing to 3.4 min.", "Together these used 73 vCPU-minutes."]}}